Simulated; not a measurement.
{"formula": "SrCuSF", "space_group": "P4/nmm", "property": "point defect", "of": {"defect": "S vacancy"}, "method": {"name": "DD-RSH-CAM supercell at one k-point, with the atoms held where r²SCAN left them after a search in PBEsol, and corrected for its size", "program": "VASP 6.6.1, with our DFT code for the band gap and the permittivities, and pydefect 0.10.1 for the correction", "known_error": "Seven anion vacancies' levels were 0.2 eV from measured ones on average."}, "notes": ["Charges from +2 to −2 were calculated, in a supercell of 64 atoms whose images lie 11.1 Å apart. There, at one mean-value k-point, away from Γ, VASP relaxed twelve defect structures with PBEsol, and then, with r²SCAN, the best at each charge that the defect held. A relaxation stops, often at its first step in the second functional, once it is predicted to gain under 4 meV more in the first or 8 meV in the second, and that gain is counted. One that runs out of steps may have up to 50 meV left. The size correction (after Kumagai and Oba) uses a static permittivity of 10.9 to 13.3 by axis.", "Only the nearest neighbours are listed, so longer bonds may be left out.", "The remaining notes are on the crystal's structure and ground state.", "r²SCAN puts Cu's and Ag's filled d levels too high, so such a compound's gap is typically 0.6 to 1.1 eV too narrow, and can close."], "caution": "Some of these results are doubtful; see the notes after them.", "values": {"host_band_gap_eV": 3.93, "stable_charges": [2, 1, 0, -1, -2], "transition_levels": [{"charges": "+2/+1", "above_valence_band_eV": 1.18, "below_conduction_band_eV": 2.75}, {"charges": "+1/0", "above_valence_band_eV": 1.34, "below_conduction_band_eV": 2.59}, {"charges": "0/-1", "above_valence_band_eV": 3.55, "below_conduction_band_eV": 0.37}, {"charges": "-1/-2", "above_valence_band_eV": 3.68, "below_conduction_band_eV": 0.25}]}, "structure": {"origin_choice": 2, "cell": {"a": 3.935, "c": 8.664}, "sites": [["Sr", "2c", 0.25, 0.25, 0.3308], ["Cu", "2a", 0.75, 0.25, 0], ["S", "2c", 0.25, 0.25, 0.8396], ["F", "2b", 0.75, 0.25, 0.5]], "relaxed_in": "r²SCAN", "starting_structure": "a calculated one from the Materials Project"}, "ground_state": {"method": "r²SCAN", "program": "our DFT code", "energy_above_hull_meV_per_atom": 0, "magnetic_order": "none"}, "notes_on_the_results": {"notes": ["VASP then ran DD-RSH-CAM on five of the defect's structures and on the perfect cell, with the atoms held. Those are the states that were stable in r²SCAN or might become so, and the hybrid hasn't tested any other charge. The valence-band top is the perfect cell's highest level, moved by r²SCAN's step from its k-point to the true top, and the gap of 3.9 eV is DD-RSH-CAM's by our DFT code. DD-RSH-CAM's share of exact exchange falls from 100% at short range to 20% at long range, which is the inverse of the crystal's electronic permittivity, and is half way between at 0.4 Å. In our tests DD-RSH-CAM gives Cu₂O its measured gap, but makes those of CuCl, CuBr and CuI 0.5 to 0.8 eV too wide.", "As the Fermi level rises through the gap, the defect's charge goes from +2 to +1, then 0, then −1, then −2. (+2/+1) lies 1.18 eV above the valence-band top and 2.75 eV below the conduction-band bottom. (+1/0) lies 1.34 eV above the valence-band top and 2.59 eV below the conduction-band bottom. (0/−1) lies 3.55 eV above the valence-band top and 0.37 eV below the conduction-band bottom. (−1/−2) lies 3.68 eV above the valence-band top and 0.25 eV below the conduction-band bottom.", "Counting from the valence-band top, the study from r²SCAN's energies, in HSE06's gap of 2.9 eV, has (+2/0) at 0.59 eV; (0/−1) at 2.76 eV; (−1/−2) at 2.80 eV. That puts (+2/0) 2.28 eV, (0/−1) 0.11 eV and (−1/−2) 0.07 eV below HSE06's conduction-band bottom.", "At a charge of +2, its 4 nearest Cu (at first 2.41 Å away) move about 0.45 Å outwards. At a charge of +1, with one unpaired electron and 69% of the atoms' spin on four Cu and four S, its 4 nearest Cu (at first 2.41 Å away) move about 0.1 Å inwards. At a charge of 0, its 4 nearest Cu (at first 2.41 Å away) move by up to 0.5 Å inwards. At a charge of −1, with one unpaired electron and 55% of the atoms' spin on four Cu, its 4 nearest Cu (at first 2.41 Å away) move by up to 0.8 Å inwards. At a charge of −2, one Cu atom nearby moves 1.1 Å towards the site, and then has 3 Cu at 2.32 to 2.40 Å, 1 S at 2.70 Å and 2 Sr at 3.04 Å, while one other Cu atom moves 1.0 Å towards the site.", "That near the conduction-band bottom, and at so high a charge, (−1/−2) may not lie in the gap at all, given the error of the correction for the cell's size.", "The charges +1 and −1 are stable by 0.08 eV at most, which is within this method's error, so they may not all be stable."]}, "run_times": {"this_property": ["Our DFT code, r²SCAN DFPT permittivity and Born charges with their ground state (8 atoms, 100 k-points, further k-points of its own for the field's response): 38 s on 4 vCPUs (AMD EPYC).", "Our DFT code, RPA@r²SCAN dielectric matrix at one q-point with its ground state (8 atoms, 4 k-points, 1,204 empty bands, 150 eV screening cutoff): 20 s on 16 vCPUs (AMD EPYC).", "Our DFT code, DD-RSH-CAM single point (8 atoms, 64 k-points): 21 s on 16 vCPUs (AMD EPYC).", "Our DFT code, r²SCAN single point (8 atoms, 64 k-points): 7 s on 4 vCPUs (AMD EPYC).", "Our DFT code, HSE06 single point (8 atoms, 64 k-points): 14 s on 16 vCPUs (AMD EPYC).", "Our DFT code, r²SCAN single point with band energies (8 atoms, 128 k-points, bands at 4 k-points): 9 s on 4 vCPUs (AMD EPYC).", "Our DFT code, r²SCAN DFPT Γ-point phonons, permittivity and Born charges with their ground state (8 atoms, 100 k-points, further k-points of its own for the field's response): 30 s on 16 vCPUs (AMD EPYC).", "pydefect, finite-size charge corrections, 17 runs: 2 s each on 4 vCPUs (Intel Xeon), summing to 34 s.", "Its runs, timed or not, include those on the perfect crystal, and the semilocal search for the defect's structures."]}}